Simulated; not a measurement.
{"formula": "P2O5", "space_group": "Pnma", "property": "point defect", "of": {"defect": "C on O's site", "site": ["O", "8d", 0.1299, 0.0017, 0.2905]}, "method": {"name": "HSE06 supercell at one k-point, with the atoms held where r²SCAN+rVV10 left them after a search in PBEsol, and corrected for its size", "program": "VASP 6.6.1, with our DFT code for the band gap and the permittivities, and pydefect 0.10.1 for the correction"}, "notes": ["Charges from +2 to −2 were calculated, in a supercell of 112 atoms whose images lie 11.5 Å apart. There, at one mean-value k-point, away from Γ, VASP relaxed 17 defect structures with PBEsol, and then, with r²SCAN+rVV10, the best at each charge that the defect held. A relaxation stops, often at its first step in the second functional, once it is predicted to gain under 4 meV more in the first or 8 meV in the second, and that gain is counted. One that runs out of steps may have up to 50 meV left. The size correction (after Kumagai and Oba) uses a static permittivity of 4.0 to 7.3 by axis. Of three sites it is on the one that is lowest at a charge of −2, by 0.00 and 3.73 eV in PBEsol. Its other charges were started only there, and on another site its levels may differ. Of the four sites that O has, only three were calculated.", "Only the nearest neighbours are listed, so longer bonds may be left out.", "The remaining notes are on the crystal's structure and ground state.", "The gap in r²SCAN+rVV10 is typically 20 to 30% too narrow, by our tests."], "caution": "Some of these results are doubtful; see the notes after them.", "structure": {"cell": {"a": 9.1, "b": 4.899, "c": 7.108}, "sites": [["P", "4c", 0.0943, 0.25, 0.1581], ["P", "4c", 0.2619, 0.25, 0.7972], ["O", "4c", 0.1425, 0.25, 0.6635], ["O", "4c", 0.2257, 0.25, 0.0146], ["O", "4c", 0.4443, 0.25, 0.4133], ["O", "8d", 0.1299, 0.0017, 0.2905]], "relaxed_in": "r²SCAN+rVV10", "starting_structure": "a measured one from the Crystallography Open Database"}, "values": {"host_band_gap_eV": 7.43, "stable_charges": [2, 1, 0, -1, -2], "transition_levels": [{"charges": "+2/+1", "above_valence_band_eV": 0.56, "below_conduction_band_eV": 6.88}, {"charges": "+1/0", "above_valence_band_eV": 2.85, "below_conduction_band_eV": 4.59}, {"charges": "0/-1", "above_valence_band_eV": 4.56, "below_conduction_band_eV": 2.87}, {"charges": "-1/-2", "above_valence_band_eV": 5.21, "below_conduction_band_eV": 2.22}]}, "ground_state": {"method": "r²SCAN+rVV10", "program": "our DFT code", "energy_above_hull_meV_per_atom": 0, "magnetic_order": "none"}, "notes_on_the_results": {"notes": ["VASP then ran HSE06 on five of the defect's structures and on the perfect cell, with the atoms held. Those are the states that were stable in r²SCAN or might become so, and the hybrid hasn't tested any other charge. The valence-band top is the perfect cell's highest level, moved by r²SCAN's step from its k-point to the true top, and the gap of 7.4 eV is HSE06's by our DFT code.", "As the Fermi level rises through the gap, the defect's charge goes from +2 to +1, then 0, then −1, then −2. (+2/+1) lies 0.56 eV above the valence-band top and 6.88 eV below the conduction-band bottom. (+1/0) lies 2.85 eV above the valence-band top and 4.59 eV below the conduction-band bottom. (0/−1) lies 4.56 eV above the valence-band top and 2.87 eV below the conduction-band bottom. (−1/−2) lies 5.21 eV above the valence-band top and 2.22 eV below the conduction-band bottom.", "Counting from the valence-band top, the study from r²SCAN+rVV10's energies, in the same gap, has (+2/+1) at 0.62 eV; (+1/0) at 2.95 eV; (0/−1) at 4.46 eV; (−1/−2) at 5.04 eV.", "At a charge of −2, it has 2 P at 1.58 Å, where O had 2 P at 1.58 Å, and lies 0.3 Å off the site. At a charge of −1, with one unpaired electron and 85% of the atoms' spin on one O and one C, it has 1 O at 1.30 Å and 2 P at 1.72 Å, where O had 2 P at 1.58 Å, and lies 0.3 Å off the site, and one O atom has moved 1.4 Å towards the defect's site. At a charge of 0, it has 1 O at 1.49 Å and 2 P at 1.70 Å, where O had 2 P at 1.58 Å, and lies 0.8 Å off the site. At a charge of +1, with one unpaired electron and 72% of the atoms' spin on one C, it has 1 O at 1.41 Å, where O had 2 P at 1.58 Å (of which 2 P are now 1.80 Å away), and lies 0.8 Å off the site. At a charge of +2, it has 1 O at 1.32 Å, where O had 2 P at 1.58 Å (of which 2 P are now 1.88 Å away), and lies 0.8 Å off the site, and 2 O atoms have moved 0.6 to 0.8 Å towards the defect's site.", "At a charge of +2, HSE06 leaves a force of 1.1 eV/Å, net of any in the perfect cell, on an atom, so that state might gain up to some tenths of an eV by relaxing.", "In the study in r²SCAN, the last hole at a charge of +2 is bound hardly more deeply, if at all, than one that traps itself in the perfect crystal, which gains 1.09 eV with its self-interaction avoided. So it may belong or pass to the host, and that charge may not be stable. HSE06 often makes so wide a gap too narrow, by a few tenths of an eV or, in the widest, by over 2 eV, so levels may lie further from one edge or both than is given, and one just inside the true gap may be missed."], "on_the_method": {"known_error": "Only two deep acceptors' levels were checked, which were 0.06 and 0.13 eV deeper than measured."}}, "run_times": {"this_property": ["Our DFT code, r²SCAN single point, 2 runs (28 atoms): 11 s (36 k-points) and 23 s (120 k-points) on 4 vCPUs (Intel Xeon 6975P-C).", "Our DFT code, r²SCAN single point with band energies, 3 runs (28 atoms): from 11 s (72 k-points, bands at 4 k-points) to 34 s (36 k-points, bands at 65 k-points) on 4 vCPUs, summing to 62 s.", "Our DFT code, HSE06 single point with band energies (28 atoms, 16 k-points, bands at 2 k-points): 65 s on 16 vCPUs (AMD EPYC).", "Our DFT code, r²SCAN DFPT Γ-point phonons, permittivity and Born charges with their ground state (28 atoms, 36 k-points, further k-points of its own for the field's response): 40 s on 16 vCPUs (AMD EPYC).", "pydefect, finite-size charge corrections, 22 runs: 2 to 4 s each on 4 vCPUs (AMD EPYC), summing to 52 s.", "Its runs, timed or not, include those on the perfect crystal, and the semilocal search for the defect's structures."]}}